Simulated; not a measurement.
{"formula": "NiV(PO4)2", "space_group": "P2_1/m", "property": "band gap", "method": {"name": "HSE06, without phonons or spin–orbit coupling", "program": "dft", "known_error": "In our tests on 44 magnetic insulators of 3d metals, HSE06 missed the measured gap, mostly an edge of absorption, by 0.7 eV on average, and was usually too wide."}, "notes": ["Whether the gap is direct is judged in the zone of the magnetic cell, which is twice as large as the crystal's primitive cell and folds its bands.", "Excitations within a partly filled d shell can absorb light far below this gap.", "The remaining notes are on the crystal's structure and ground state.", "r²SCAN+U can choose the wrong magnetic order, or give one to a crystal that really has none."], "values": {"band_gap_eV": 2.94, "gap_type": "indirect", "least_direct_gap_eV": 3.0, "sizes_of_the_largest_moments_within_atomic_spheres_μB": {"Ni": 1.72, "V": 0.78}}, "structure": {"cell": {"a": 4.769, "b": 5.767, "c": 9.713, "beta": 88.18}, "sites": [["Ni", "2e", 0.0542, 0.25, 0.2321], ["V", "2e", 0.4678, 0.25, 0.7285], ["P", "2e", 0.5907, 0.25, 0.407], ["P", "2e", 0.8776, 0.25, 0.9074], ["O", "2e", 0.1918, 0.25, 0.8649], ["O", "2e", 0.2793, 0.25, 0.3969], ["O", "2e", 0.6572, 0.25, 0.5654], ["O", "2e", 0.8391, 0.25, 0.0596], ["O", "4f", 0.2765, 0.5464, 0.1671], ["O", "4f", 0.2586, 0.5389, 0.6613]], "relaxed_in": "r²SCAN+U (U = 2.4 eV on Ni and 1 eV on V)", "starting_structure": "a calculated one from the Materials Project"}, "ground_state": {"method": "r²SCAN+U", "program": "dft", "energy_above_hull_meV_per_atom": 45, "band_gap_eV": 1.39, "magnetic_order": "antiferromagnetic"}, "run_times": {"this_property": ["HSE06 single point with band energies (48 atoms, 18 k-points, bands at 3 k-points, spin-polarised): 13 min on 32 vCPUs (AMD EPYC)."]}}